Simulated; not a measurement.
{"formula": "La5Cu2Au5", "space_group": "C2/m", "property": "relaxed structure and formation energy", "method": {"name": "r²SCAN", "program": "our DFT code", "known_error": "On alloys and other crystals with few anions or none in our tests, it missed measured formation enthalpies by 0.05 eV per atom and volumes by 1.5% on average. Its competing phases and elements may have used any of our builds. Put on one zero, their energies agreed within 0.13 meV per atom in nine of ten, but about one magnetic run in fifty ended in another state."}, "notes": ["A learned potential took the relaxation's first steps, and DFT finished it. No distortion of lower symmetry was looked for, except any that an order of spins or orbitals brings, so the crystal may be unstable against one.", "The values with spin–orbit coupling rest on a further run, with no atom moved. All the others leave it out. In our tests on six compounds, our DFT code and VASP differed by 0.01 eV per atom on average in the coupling's effect on the formation energy.", "The hull is built from a list of measured and predicted phases of these elements, in the same method. Most of those were relaxed by a learned potential and then loosely by DFT, which in a few left the potential's cell as it was.", "In our tests the cohesive energies of 22 transition metals missed by 0.4 eV per atom on average, and a compound carries its elements' errors in proportion.", "The states at the Fermi level are averaged over about 0.1 eV.", "A label such as La1 counts that element's sites, in the structure's order.", "The formation energy is relative to double hcp La, fcc Cu and fcc Au.", "Our list of phases has no other structure of this formula, so none was compared."], "values": {"formation_energy_eV_per_atom": -0.711, "energy_above_hull_meV_per_atom": 42, "cohesive_energy_eV_per_atom": 4.42, "band_gap_eV": 0.0, "states_at_fermi_level_per_eV_per_atom": 0.63, "unenhanced_sommerfeld_coefficient_mJ_per_K2_per_mol_of_atoms": 1.49, "density_g_per_cm3": 9.95, "volume_Å3_per_atom": 25.12, "magnetic_order": "none", "formation_energy_with_spin_orbit_eV_per_atom": -0.732, "band_gap_with_spin_orbit_eV": 0.0, "states_at_fermi_level_with_spin_orbit_per_eV_per_atom": 0.63, "dimensions_of_bonding": 3, "is_polar": false, "nearest_neighbours_Å": {"Cu–Au": 2.59, "Au–Au": 3.03, "La–Cu": 3.08, "La–Au": 3.1}, "neighbours": {"La1": "4 Cu at 3.09 Å, 6 Au (2 at 3.30 and 4 at 3.33 Å) and 2 La at 3.90 Å", "La2": "3 Cu (2 at 3.08 and 1 at 3.35 Å), 7 Au at 3.12 to 3.26 Å and 3 La (1 at 3.68, 1 at 3.89 and 1 at 3.90 Å)", "La3": "7 Au at 3.10 to 3.55 Å, 1 Cu at 3.30 Å and 2 La at 3.68 and 3.89 Å", "Cu": "3 Au (2 at 2.59 and 1 at 2.70 Å) and 6 La at 3.08 to 3.35 Å", "Au1": "4 Au (2 at 3.03 and 2 at 3.54 Å) and 8 La (4 at 3.26 and 4 at 3.55 Å) [distorted cuboctahedron]", "Au2": "2 Cu at 2.59 Å (109° apart), 1 Au at 3.03 Å and 6 La at 3.10 to 3.30 Å", "Au3": "1 Cu at 2.70 Å, 7 La at 3.12 to 3.33 Å and 1 Au at 3.54 Å"}, "lowest_mixture_of_other_formulas": [{"formula": "LaAu", "space_group": "Cmcm", "share_of_atoms": 0.731, "formation_energy_eV_per_atom": -0.9, "structure_is_from": "the Materials Project"}, {"formula": "LaCu13", "space_group": "Fm-3c", "share_of_atoms": 0.179, "formation_energy_eV_per_atom": -0.077, "structure_is_from": "the Materials Project"}, {"formula": "La3Au4", "space_group": "R-3", "share_of_atoms": 0.09, "formation_energy_eV_per_atom": -0.904, "structure_is_by_analogy": true}], "energy_above_that_mixture_meV_per_atom": 42}, "structure": {"cell": {"a": 16.369, "b": 4.217, "c": 11.754, "beta": 132.02}, "sites": [["La", "2a", 0, 0, 0], ["La", "4i", 0.1001, 0, 0.4087], ["La", "4i", 0.1978, 0, 0.8145], ["Cu", "4i", 0.3612, 0, 0.7423], ["Au", "2d", 0, 0.5, 0.5], ["Au", "4i", 0.2568, 0, 0.3309], ["Au", "4i", 0.4309, 0, 0.1433]], "relaxed_in": "r²SCAN", "before_relaxation": {"source": "a calculated one from the Alexandria database", "space_group": "C2/m", "cell": {"a": 16.549, "b": 4.22, "c": 11.821, "beta": 132.03}, "sites": [["La", "2a", 0, 0, 0], ["La", "4i", 0.1003, 0, 0.4082], ["La", "4i", 0.1975, 0, 0.8141], ["Cu", "4i", 0.3625, 0, 0.7447], ["Au", "2d", 0, 0.5, 0.5], ["Au", "4i", 0.2583, 0, 0.3319], ["Au", "4i", 0.4295, 0, 0.1419]]}}, "notes_on_the_results": {"notes": ["No lower state came from starting with parallel or opposed spins."]}, "run_times": {"relaxation_and_ground_state": ["The learned potential PET-MAD, first guess at the structure, which DFT may not use (12 atoms): 12 s on 4 vCPUs (Intel Xeon).", "Our DFT code, r²SCAN single point, 3 runs (12 atoms): from 21 s (120 k-points, light settings) to 22 s (144 k-points, light settings) on 4 vCPUs (AMD EPYC), summing to 65 s.", "Our DFT code, r²SCAN single point, 9 runs: from 12 s (12 atoms, 120 k-points, spin-polarised, light settings) to 56 s (24 atoms, 72 k-points, spin-polarised, light settings) on 16 vCPUs (AMD EPYC), summing to 2.8 min.", "Our DFT code, r²SCAN relaxation (12 atoms, 135 k-points, 6 steps): 29 s on 16 vCPUs (AMD EPYC).", "Our DFT code, r²SCAN single point with band energies (12 atoms, 160 k-points, bands at 225 k-points): 31 s on 16 vCPUs (AMD EPYC).", "Our DFT code, r²SCAN single point with density of states (12 atoms, 81 k-points, 648-point k-mesh for the density of states): 16 s on 16 vCPUs (AMD EPYC).", "Our DFT code, r²SCAN+SOC single point with density of states (12 atoms, 81 k-points, 648-point k-mesh for the density of states): 87 s on 16 vCPUs (AMD EPYC).", "Together these used 93 vCPU-minutes."]}}